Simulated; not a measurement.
{"formula": "V6MnGe", "space_group": "Pm-3", "property": "orbital make-up of the electronic states", "method": {"name": "r²SCAN, with Löwdin's projections of the states", "program": "our DFT code", "known_error": "In our tests on 61 crystals, our DFT code and VASP agreed within 0.05 eV on a centre and 1 point on a share nine times in ten, but another choice of orbitals often changes a share by 10 to 60% of itself, and typically moves a centre by 0.1 eV, or by 0.3 for an early metal's d and 0.7 for a metal's p."}, "notes": ["Our DFT code projects the states on free atoms' orbitals, made orthogonal by Löwdin's method, and our own script averages over energy, so counts and shares are approximate.", "A shell's centre is the mean energy of the middle 80% of its filled states, over all its element's atoms, and its marks are the means around their 10% and 90% points. Its count includes its share of the bonds, so a formally empty shell has one too.", "Energies are from the Fermi level, and states are counted down to −12 eV, or −17 for V 3d, Ge 4s and Ge 4p. A shell may have gaps between its marks, so its centre is a mean and needn't be a level. Weight in a distant band can pull a mark far out, and the centre too.", "Densities of states are of both spins, and are converged to about 5%, except beside narrow peaks and in dips. Those at the Fermi level are averaged over about 0.1 eV, so beside a steep edge they take in its tail.", "The rest of the states lies in shells that aren't named, such as most elements' outer s, or in no orbital, as between the atoms. Most metals' empty p shells aren't projected on, so their neighbours' counts and shares take in part of that weight.", "The remaining notes are on the crystal's structure and ground state.", "r²SCAN can give a metal moments that are too large, or that the real one lacks, and can choose the wrong order."], "values": {"filled_shells": {"V 3d": {"electrons_per_atom": 4.0, "centre_eV": -1.74, "lower_mark_eV": -3.7, "upper_mark_eV": -0.5}, "Mn 3d": {"electrons_per_atom": 5.8, "centre_eV": -2.4, "lower_mark_eV": -3.5, "upper_mark_eV": -0.8}, "Ge 4s": {"electrons_per_atom": 1.4, "centre_eV": -9.9, "lower_mark_eV": -10.4, "upper_mark_eV": -6.4}, "Ge 4p": {"electrons_per_atom": 3.2, "centre_eV": -3.94, "lower_mark_eV": -5.6, "upper_mark_eV": -1.8}}, "states_at_the_fermi_level_per_eV_per_atom": 0.76, "mean_states_per_eV_per_atom_in_ranges_from_the_fermi_level": {"−1.5 to 0 eV": 1.18, "−0.3 to 0 eV": 0.62, "0 to 0.3 eV": 0.87, "0 to 1.5 eV": 0.93}, "shares_at_the_fermi_level_percent": {"V 3d": 73, "Mn 3d": 15, "Ge 4p": 2, "the rest": 10}, "states_at_the_fermi_level_per_eV_per_atom_of_its_element": {"V 3d": 0.75, "Mn 3d": 0.9, "Ge 4s": 0.016, "Ge 4p": 0.097}}, "structure": {"cell": {"a": 4.713}, "sites": [["V", "6f", 0.2435, 0, 0.5], ["Mn", "1a", 0, 0, 0], ["Ge", "1b", 0.5, 0.5, 0.5]], "relaxed_in": "r²SCAN", "starting_structure": "a calculated one from the Alexandria database"}, "ground_state": {"method": "r²SCAN", "program": "our DFT code", "energy_above_hull_meV_per_atom": 28, "magnetic_order": "ferrimagnetic"}, "notes_on_the_results": {"notes": ["Within 1.5 eV of the Fermi level the density of states, per eV and atom and averaged over about 0.1 eV, is highest (1.60) at +0.40 eV. It stays above half of that from +0.12 to +0.72 eV. Within 1.5 eV of the Fermi level it is lowest (0.54) at −0.25 eV."]}, "run_times": {"this_property": ["Our DFT code, r²SCAN single point with density of states (8 atoms, 8×8×8 k-mesh, 14×14×14 k-mesh for the density of states, spin-polarised): 26 s on 16 vCPUs (AMD EPYC)."]}}